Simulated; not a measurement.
{"material": "amorphous As₃₀Se₃₉Te₃₁", "family": "selector and phase-change alloys", "design": {"base": "Se", "second": "Te", "second_percent": 31, "third": "As", "third_percent": 30, "fourth": null, "fourth_percent": 0}, "nominal_atomic_percent": {"As": 30.0, "Se": 39.0, "Te": 31.0}, "method": "One cell of this glass, which learned potentials quenched from the melt and DFT then relaxed. One cell's values scatter about the glass's. The melts were cooled under a load, which was chosen to bring six trial glasses near their measured densities. So fast a quench leaves more disorder than a real glass has, and the composition may really crystallise or unmix. VASP then calculated the cells in r²SCAN+rVV10 at one k-point, without spin. A cell counts as relaxed if no force is over 0.15 eV/Å. A learned potential proposes how the ions follow a strain or a field, and directions in which it slides are pinned. That can leave one cell's modulus a fifth too high. The moduli are Voigt's averages, an upper bound. Neighbours are counted within 0.4 Å of the sum of their covalent radii but not across four-membered rings, and their means are over the atoms. The mean bond length averages each kind of bond's median. The formation energy is from the elements' crystals and molecules, whose runs had their own cutoff and k-meshes, with no correction. The electrons' responses are plain r²SCAN's. The spectrum is of independent electrons on a finer mesh, with the empty bands raised by HSE06's shift. Tauc's line is fitted where α is 100,000 to 400,000 per cm. The index is at 1550 nm, from that spectrum alone. The index leaves out the defects' absorption, below the Tauc gap or under 0.25 eV in r²SCAN. A nearly gapless cell's index can be a fifth from the others'.", "check_against_measurements": {"summary": "Against measurements on chalcogenide films and glasses, this method's mean error, and its root-mean-square error in a change, were: density 3% low and 4% (32 cases, and 1 with no value); Young's modulus 14% low and 20% (32 cases); index 7% high and 11% (18 cases); dielectric constant κ 4% high and 24% (8 cases, and 2 with no value); Tauc gap 22% low and 29% (27 cases). Over amorphous materials of all sorts, they were 1% high and 2% for 50 bond lengths, and 1% high and 13% for 53 coordination numbers. Between like materials the Tauc gap did no better than predicting no change. There were too few cases to judge dielectric constant κ. No formation energy or thermal conductivity was compared.", "properties": {"density": {"bar": "met", "least_change_taken_as_resolved": "10%"}, "Young's modulus": {"bar": "missed, with an error in a change of 20%, against a bar of 13% and 44% for predicting no change", "least_change_taken_as_resolved": "22%"}, "refractive index": {"bar": "missed, with an error in a change of 11%, against a bar of 3.5% and 22% for predicting no change", "least_change_taken_as_resolved": "13%"}, "mean bond length": {"bar": "missed, with an error in a change of 2.7% among films, against a bar of 2% and 22% for predicting no change", "least_change_taken_as_resolved": "4%"}, "mean coordination number": {"bar": "missed, with an error in a change of 13% (15% among films), against a bar of 10% and 69% for predicting no change", "least_change_taken_as_resolved": "17%"}}, "failed": {"Tauc gap, between like materials": "an error in a change of 29%, against a bar of 9% and 24% for predicting no change"}}, "atoms_in_the_cell": {"As": 30, "Se": 39, "Te": 31}, "density_g_per_cm3": 4.959, "youngs_modulus_gpa": 17.784, "mean_coordination": 2.34, "mean_bond_length_angstrom": 2.546, "formation_energy_ev_per_atom": 0.037, "static_dielectric_constant": 20.737, "refractive_index": 3.589, "tauc_gap_ev": 1.067, "bulk_modulus_gpa": 13.897, "shear_modulus_gpa": 6.911, "electronic_dielectric_constant": 11.759, "hse06_gap_between_levels_at_gamma_ev": 1.17, "failures": [], "structure_from_the_learned_potential": {"cubic_cell_side_angstrom": 14.566, "positions_angstrom": {"As": [[3.864, 10.07, 11.121], [8.378, 13.402, 9.606], [5.568, 9.371, 7.544], [13.771, 13.735, 13.612], [13.725, 6.044, 12.587], [13.832, 7.585, 1.021], [2.88, 14.094, 13.453], [14.155, 13.958, 9.659], [9.494, 3.463, 0.763], [3.292, 14.279, 7.463], [4.332, 4.399, 9.916], [5.39, 6.679, 10.298], [4.024, 4.429, 2.676], [10.523, 14.451, 0.989], [1.218, 2.828, 7.978], [4.413, 3.81, 6.221], [10.451, 9.256, 3.195], [14.242, 1.008, 1.521], [8.335, 3.033, 4.525], [3.728, 9.963, 1.886], [13.721, 13.021, 4.137], [0.265, 11.68, 7.01], [6.174, 12.375, 6.664], [4.178, 4.642, 13.541], [12.93, 2.701, 9.924], [8.234, 10.153, 3.92], [1.616, 3.366, 11.801], [5.89, 13.075, 12.544], [9.315, 1.267, 12.434], [8.464, 0.781, 6.795]], "Se": [[7.929, 13.427, 5.409], [1.977, 1.811, 13.645], [11.007, 8.54, 5.404], [5.409, 6.651, 13.027], [6.888, 8.16, 3.951], [9.62, 12.181, 11.216], [0.706, 4.946, 8.75], [11.549, 12.951, 13.916], [13.029, 9.707, 0.276], [13.959, 3.644, 12.772], [12.199, 6.124, 14.44], [5.125, 11.807, 2.679], [12.407, 0.533, 10.917], [12.917, 0.623, 3.502], [7.492, 0.722, 10.915], [11.114, 11.614, 3.033], [8.376, 3.371, 13.186], [10.61, 3.478, 9.947], [1.552, 1.64, 10.127], [3.933, 13.622, 11.276], [2.945, 9.468, 5.429], [5.459, 3.626, 0.741], [12.886, 12.367, 8.26], [11.4, 2.04, 0.246], [10.104, 14.54, 8.369], [8.498, 14.378, 14.195], [4.619, 7.151, 7.865], [5.12, 14.38, 14.367], [2.781, 10.974, 14.447], [5.51, 13.976, 8.357], [3.274, 7.577, 11.23], [10.125, 1.567, 5.29], [8.794, 7.215, 0.592], [0.649, 13.774, 5.858], [5.618, 4.979, 4.42], [4.714, 1.61, 5.421], [5.128, 3.188, 11.823], [1.599, 14.169, 1.936], [1.007, 6.972, 14.008]], "Te": [[0.236, 12.04, 0.938], [9.974, 4.99, 6.977], [2.228, 12.106, 8.721], [3.921, 12.845, 5.328], [10.212, 9.94, 9.89], [13.651, 7.844, 5.453], [1.647, 10.392, 3.441], [11.963, 7.236, 8.818], [13.272, 1.873, 7.415], [0.158, 12.259, 11.646], [1.738, 8.265, 9.067], [12.618, 4.359, 3.27], [7.98, 1.855, 2.205], [9.073, 9.529, 13.923], [9.668, 5.321, 4.232], [0.521, 3.537, 1.957], [2.039, 6.685, 2.639], [11.442, 9.289, 12.441], [8.148, 8.984, 7.012], [7.448, 11.334, 1.672], [6.223, 9.985, 10.04], [10.831, 5.823, 10.994], [2.112, 6.951, 5.335], [6.445, 7.474, 1.504], [13.539, 5.018, 5.793], [7.502, 6.144, 7.547], [11.507, 12.411, 5.471], [13.803, 9.052, 9.973], [2.618, 2.414, 3.851], [5.23, 10.374, 13.37], [6.2, 3.47, 8.248]]}}, "structure_relaxed_by_dft": {"cubic_cell_side_angstrom": 14.595, "positions_angstrom": {"As": [[4.032, 10.224, 11.268], [8.52, 13.307, 9.63], [5.4, 9.598, 7.754], [13.948, 13.913, 13.559], [13.492, 5.915, 12.397], [13.832, 7.159, 0.934], [3.033, 14.195, 13.42], [14.285, 13.99, 9.608], [9.383, 3.367, 0.787], [3.384, 14.184, 7.62], [4.142, 4.448, 10.144], [5.344, 6.655, 10.651], [4.25, 4.464, 2.897], [10.661, 14.447, 1.03], [1.216, 2.875, 7.954], [4.4, 3.836, 6.527], [10.439, 9.389, 3.007], [14.226, 1.039, 1.616], [8.267, 2.978, 4.547], [3.809, 10.173, 1.985], [13.764, 13.016, 4.161], [0.349, 11.62, 7.006], [6.289, 12.357, 6.376], [4.225, 4.795, 13.598], [12.931, 2.729, 9.83], [8.215, 10.236, 3.837], [1.535, 3.383, 11.822], [6.071, 13.251, 12.489], [9.426, 1.093, 12.524], [8.509, 0.819, 6.883]], "Se": [[7.928, 13.735, 5.235], [1.862, 1.763, 13.62], [10.984, 8.586, 5.204], [6.026, 6.317, 12.931], [6.9, 8.196, 3.844], [9.827, 12.173, 11.245], [0.649, 4.962, 8.74], [11.721, 13.101, 13.881], [13.095, 9.459, 0.65], [13.881, 3.537, 12.722], [12.074, 5.931, 14.362], [5.148, 12.099, 2.738], [12.543, 0.498, 10.853], [12.967, 0.649, 3.652], [7.606, 0.611, 10.959], [11.092, 11.768, 3.052], [8.333, 3.166, 13.225], [10.543, 3.266, 9.802], [1.618, 1.682, 10.101], [4.039, 13.696, 11.255], [2.966, 9.188, 5.274], [5.283, 3.662, 0.85], [13.019, 12.277, 8.325], [11.366, 2.057, 0.23], [10.188, 14.467, 8.343], [8.61, 14.234, 14.304], [4.406, 7.449, 7.818], [5.305, 0.043, 14.263], [2.922, 11.133, 14.542], [5.648, 13.69, 8.312], [3.254, 7.775, 11.389], [10.167, 1.736, 5.433], [8.892, 7.251, 0.539], [0.713, 13.738, 5.9], [5.935, 5.313, 5.237], [4.775, 1.885, 5.258], [4.875, 3.119, 11.996], [1.682, 14.368, 2.024], [0.756, 6.94, 13.667]], "Te": [[0.416, 12.333, 0.956], [9.732, 5.239, 6.771], [2.337, 11.975, 8.734], [3.907, 12.933, 5.348], [10.378, 9.886, 9.97], [13.53, 7.838, 4.954], [1.627, 10.4, 3.411], [11.719, 7.175, 8.924], [13.329, 1.898, 7.358], [0.364, 12.402, 11.652], [1.52, 8.358, 9.392], [12.395, 4.253, 3.245], [7.996, 1.681, 2.27], [9.224, 9.645, 14.095], [9.482, 5.279, 4.034], [0.35, 3.571, 1.97], [2.649, 6.442, 2.226], [11.736, 9.432, 12.985], [7.84, 8.9, 6.933], [7.411, 11.442, 1.651], [6.366, 10.028, 10.209], [10.533, 5.57, 10.922], [2.038, 6.823, 4.92], [6.526, 7.546, 1.404], [13.33, 5.124, 5.704], [7.096, 6.248, 7.431], [11.638, 12.3, 5.531], [13.505, 9.068, 10.065], [2.55, 2.619, 3.846], [5.36, 10.486, 13.506], [5.936, 3.266, 8.605]]}}, "run_times": ["melt and quench on a learned NEP in LAMMPS, and an anneal on PET-MAD-S 1.6, 6 runs (100 atoms): 982 to 1,081 s each on 4 vCPUs (AMD EPYC).", "r²SCAN+rVV10 relaxation in VASP, 6 runs (100 atoms): 755 to 2,080 s each on 16 vCPUs (AMD EPYC, Intel Xeon).", "r²SCAN response to a field in VASP, 4 runs (100 atoms): 1,182 to 10,930 s each on 16 vCPUs (AMD EPYC, Intel Xeon).", "r²SCAN+rVV10 elastic constants in VASP, 6 runs (100 atoms): 550 to 1,545 s each on 16 vCPUs (AMD EPYC, Intel Xeon).", "HSE06 levels in VASP, 4 runs (100 atoms): 155 to 304 s each on 16 vCPUs (AMD EPYC, Intel Xeon).", "r²SCAN optical spectrum in VASP, 4 runs (100 atoms): 439 to 810 s each on 16 vCPUs (AMD EPYC).", "r²SCAN+rVV10 force constants in VASP, 3 runs (100 atoms): 624 to 792 s each on 16 vCPUs (AMD EPYC)."]}